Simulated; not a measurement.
{"formula": "Cu3Mn3Te8", "space_group": "R-3m", "property": "orbital make-up of the electronic states", "method": {"name": "r²SCAN, with Löwdin's projections of the states", "program": "our DFT code", "known_error": "In our tests on 61 crystals, our DFT code and VASP agreed within 0.05 eV on a centre and 1 point on a share nine times in ten, but another choice of orbitals often changes a share by 10 to 60% of itself, and typically moves a centre by 0.1 eV, or by 0.3 for an early metal's d and 0.7 for a metal's p."}, "notes": ["Our DFT code projects the states on free atoms' orbitals, made orthogonal by Löwdin's method, and our own script averages over energy, so counts and shares are approximate.", "A shell's centre is the mean energy of the middle 80% of its filled states, over all its element's atoms, and its marks are the means around their 10% and 90% points. Its count includes its share of the bonds, so a formally empty shell has one too.", "Energies are from the Fermi level, and states are counted down to −12 eV, or −17 for Te 5s and Te 5p. A shell may have gaps between its marks, so its centre is a mean and needn't be a level. Weight in a distant band can pull a mark far out, and the centre too.", "Densities of states are of both spins, and are converged to about 5%, except beside narrow peaks and in dips. Those at the Fermi level are averaged over about 0.1 eV, so beside a steep edge they take in its tail.", "The rest of the states lies in shells that aren't named, such as most elements' outer s, or in no orbital, as between the atoms. Most metals' empty p shells aren't projected on, so their neighbours' counts and shares take in part of that weight.", "These states are calculated without spin–orbit coupling, which would split Te 5p.", "The remaining notes are on the crystal's structure and ground state.", "r²SCAN can give a metal moments that are too large, or that the real one lacks, and can choose the wrong order."], "structure": {"cell": {"a": 7.913, "c": 19.54}, "sites": [["Cu", "3a", 0, 0, 0], ["Cu", "6c", 0, 0, 0.3767], ["Mn", "9d", 0.5, 0, 0.5], ["Te", "6c", 0, 0, 0.2454], ["Te", "18h", 0.1576, 0.8424, 0.0849]], "relaxed_in": "r²SCAN", "starting_structure": "a calculated one from the Alexandria database"}, "values": {"filled_shells": {"Cu 3d": {"electrons_per_atom": 9.7, "centre_eV": -2.9, "lower_mark_eV": -3.9, "upper_mark_eV": -1.7}, "Mn 3d": {"electrons_per_atom": 5.5, "centre_eV": -3.45, "lower_mark_eV": -4.6, "upper_mark_eV": -1.7}, "Te 5s": {"electrons_per_atom": 1.9, "centre_eV": -11.43, "lower_mark_eV": -12.3, "upper_mark_eV": -8.3}, "Te 5p": {"electrons_per_atom": 4.5, "centre_eV": -3.02, "lower_mark_eV": -5.2, "upper_mark_eV": -0.8}}, "states_at_the_fermi_level_per_eV_per_atom": 0.57, "mean_states_per_eV_per_atom_in_ranges_from_the_fermi_level": {"−1.5 to 0 eV": 0.55, "−0.3 to 0 eV": 0.55, "0 to 0.3 eV": 0.57, "0 to 1.5 eV": 0.46}, "shares_at_the_fermi_level_percent": {"Te 5p": 69, "Mn 3d": 12, "Cu 3d": 12, "Te 5s": 2, "the rest": 4}, "states_at_the_fermi_level_per_eV_per_atom_of_its_element": {"Cu 3d": 0.33, "Mn 3d": 0.33, "Te 5s": 0.017, "Te 5p": 0.69}}, "ground_state": {"method": "r²SCAN", "program": "our DFT code", "energy_above_hull_meV_per_atom": 35, "magnetic_order": "ferromagnetic"}, "notes_on_the_results": {"notes": ["Within 1.5 eV of the Fermi level the density of states, per eV and atom and averaged over about 0.1 eV, is highest (0.96) at the lower end of that range. Within 1.5 eV of the Fermi level it is lowest (0.31) at +0.90 eV."]}, "run_times": {"this_property": ["Our DFT code, r²SCAN single point with density of states (14 atoms, 6×6×6 k-mesh, 10×10×10 k-mesh for the density of states, spin-polarised): 61 s on 16 vCPUs (AMD EPYC)."]}}